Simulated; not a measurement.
{"formula": "Cr4Al13Si4", "space_group": "F-43m", "property": "plasma frequency and Fermi velocity", "method": {"name": "r²SCAN", "program": "The DFT code and BoltzTraP2 26.3.1", "known_error": "In our tests on 28 metals, its plasma frequencies missed the measured ones by 13% in the median and were mostly too high, most of all in the magnets Fe and FeSn, at 1.7 and 2.6 times the measured."}, "notes": ["BoltzTraP2 interpolated the bands from 35 irreducible k-points. The sums over the Fermi surface are at 300 K, without spin–orbit coupling. The plasma frequency is Drude's, unscreened. All electrons are taken to have one mean free path λ, which isn't calculated. Correlations that make electrons heavier are left out.", "These are the figures of the magnetic order that is given, and can change much with that order.", "The remaining notes are on the crystal's structure and ground state.", "r²SCAN puts the magnetic metals Cr, Fe and Co too low in energy beside many of their compounds, so one that has been made can seem unstable, most of all where that element is among its competing phases.", "r²SCAN can give a metal moments that are too large, or that the real one lacks, and can choose the wrong order."], "structure": {"cell": {"a": 10.839}, "sites": [["Cr", "16e", 0.342, 0.342, 0.342], ["Al", "4a", 0, 0, 0], ["Al", "24f", 0.3095, 0, 0], ["Al", "24g", 0.5584, 0.25, 0.25], ["Si", "16e", 0.1275, 0.1275, 0.1275]], "relaxed_in": "r²SCAN", "starting_structure": "a calculated one from the Materials Project"}, "values": {"plasma_frequency_eV": 1.77, "rms_fermi_velocity_1e5_m_per_s": 3.21, "resistivity_times_mean_free_path_1e-16_ohm_m2": 54.2, "spin_polarisation_of_current_percent": 29}, "ground_state": {"method": "r²SCAN", "program": "dft", "energy_above_hull_meV_per_atom": 29, "magnetic_order": "ferromagnetic"}, "notes_on_the_results": {"notes": ["The mean plasma frequency is 1.43 eV for the majority spin and 1.05 eV for the minority spin, which add in squares. In these sums the two spins have 0.06 and 0.11 states per eV and atom, with root-mean-square velocities of 4.28 and 2.40 × 10⁵ m/s. With one relaxation time, the current's spin polarisation is 29%, in favour of the majority spin."]}, "run_times": {"this_property": ["r²SCAN single point with band energies, 3 runs (21 atoms, 7×7×7 k-mesh, spin-polarised): from 18 s (bands at 16 k-points) to 72 s (bands at 320 k-points) on 16 vCPUs (AMD EPYC), summing to 1.8 min.", "BoltzTraP2, band interpolation and Boltzmann transport, 2 runs (21 atoms, 8 bands): 3 s (16 irreducible k-points) and 4 s (35 irreducible k-points) on 4 vCPUs (AMD EPYC).", "Together these used 30 vCPU-minutes."]}}